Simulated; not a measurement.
{"formula": "Na2MnUN4", "space_group": "P2/m", "property": "refractive index and optical absorption", "method": {"name": "r²SCAN by independent particles, moved to HSE06's gap, without excitons, local fields, phonons or spin–orbit coupling", "program": "dft", "known_error": "We have no test on magnets, and in our tests on 54 other crystals with direct gaps over 1.2 eV, it missed the refractive index measured below the gap by 3% on average."}, "notes": ["In a magnet one shift for all transitions is crude, and those within an ion's own shell, which colour many such crystals, are missing. With uranium, spin–orbit coupling could lower the edge by anything from almost nothing to about 1.2 eV, and no value from this spectrum is corrected for that. If p, d or f levels of uranium form a band edge, spin–orbit coupling mixes them, which can brighten a weak or forbidden transition, though not one that parity forbids, and can shrink the spread between polarisations. r²SCAN misplaces the f levels of uranium, so the transitions from or to them are unreliable.", "Spin–orbit coupling, which is left out, may change the gap and this spectrum.", "The onsets share the error of HSE06's gap. In our tests on 44 magnetic insulators of 3d metals, HSE06 missed the measured gap, mostly an edge of absorption, by 0.7 eV on average, and was usually too wide.", "The remaining notes are on the crystal's structure and ground state.", "One of its competing phases is an azide, and r²SCAN makes azides too stable beside N₂. So an azide can seem stable though the real one would release energy by giving off N₂.", "In our tests against measurement, r²SCAN bound U₂N₃ too strongly, by 0.12 to 0.15 eV per atom, though it had UN's formation energy right.", "With spin–orbit coupling a gap in r²SCAN is usually too narrow, so it needn't be nearer the real one than the gap without.", "r²SCAN can choose the wrong magnetic order, or give one to a crystal that really has none."], "caution": "Some of these results are doubtful; see the notes after them.", "values": {"refractive_index_at_long_wavelengths": 2.92, "electronic_permittivity": 8.55, "refractive_index_at_589_nm": 3.6, "refractive_index_at_589_nm_by_polarisation": {"perpendicular to the ab plane": 2.55, "along a": 3.81, "along b": 4.23}, "birefringence_at_long_wavelengths": 0.785, "birefringence_at_589_nm": 1.683, "abbe_number": null, "onset_of_direct_absorption_at_1_per_μm_eV": 1.72, "onset_above_band_gap_eV": 0.37, "onset_of_direct_absorption_at_10_per_μm_eV": 2.23, "direct_absorption_at_589_nm_per_μm": 4.4, "efficiency_of_an_ideal_solar_cell_0.5_μm_thick_by_direct_absorption_percent": 21.9}, "structure": {"cell": {"a": 5.32, "b": 3.336, "c": 5.879, "beta": 107.4}, "sites": [["Na", "1a", 0, 0, 0], ["Na", "1e", 0.5, 0.5, 0], ["Mn", "1f", 0, 0.5, 0.5], ["U", "1g", 0.5, 0, 0.5], ["N", "2m", 0.2202, 0, 0.6864], ["N", "2n", 0.259, 0.5, 0.3105]], "relaxed_in": "r²SCAN", "starting_structure": "a calculated one from the Alexandria database"}, "ground_state": {"method": "r²SCAN", "program": "dft", "energy_above_hull_meV_per_atom": 9, "magnetic_order": "antiferromagnetic"}, "notes_on_the_results": {"notes": ["Every transition is moved up by 0.70 eV, which makes the least direct gap 1.55 eV, as in HSE06. The band gap in HSE06 is 1.35 eV, and without phonons nothing is absorbed between the two.", "The transition across r²SCAN's least direct gap is weak: its Kane energy 2|p|²/m is 0.03 eV, as a mean over polarisations. The first transition at that point whose mean Kane energy is 1 eV or more lies 2.90 eV higher.", "Some polarisation reaches 1 per μm at 1.58 eV, and at 1.87 eV all of them do, a spread of 0.29 eV. The first polarisation lies at 46° from a and the last nearly perpendicular to the ab plane, 39° apart.", "Up to 9 eV, the mean ε₂, smoothed by 0.1 eV, has peaks of 9.0 at 3.2 eV, 8.5 at 4.5 eV and 7.6 at 6.3 eV.", "Light of 589 nm lies above the direct gap, so the index there is the real part of a complex one, which we haven't tested and which can change fast with the wavelength. The mean index rises by 0.0040 from 656 to 486 nm, for an Abbe number of 657.9, which doesn't count, since the crystal absorbs at or near those wavelengths.", "Sunlight (AM1.5G) offers 34.6 mA/cm² above the band gap of 1.35 eV, of which a film 500 nm thick on a mirror, with no reflection at its front, absorbs 22.8 by direct transitions. With only the radiative loss of a perfect absorber with that gap, a film's efficiency would be 21.9%.", "The remaining notes are on the crystal's structure and ground state.", "Without a U, the gap in r²SCAN of a compound with moments on an open d shell can be several times too narrow."]}, "run_times": {"this_property": ["HSE06 single point with band energies (16 atoms, 36 k-points, bands at 7 k-points, spin-polarised): 4.8 min on 16 vCPUs (Intel Xeon).", "r²SCAN single point with independent-particle optics, 2 runs (16 atoms, 231 k-points, spin-polarised): 44 s (1 k-point for the optics, 55 empty bands) and 7.3 min (79 empty bands, k·p interpolation between the k-points) on 16 vCPUs (Intel Xeon).", "Together these used 3.4 vCPU-hours."]}}